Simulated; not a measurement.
{"formula": "Sc2HfAg", "space_group": "P4/mmm", "property": "optical response and colour of a metal", "method": {"name": "r²SCAN", "program": "dft", "known_error": "In our tests on 21 metals, its reflectance near 633 nm missed the measured one by 4 percentage points in the median, but by 19 to 28 in copper, TiN and AuAl₂, and in an earlier test by 38 in VN."}, "notes": ["The spectrum is that of independent particles, without local fields or spin–orbit coupling. The free electrons' damping isn't calculated, but taken as 0.1 eV. The transitions between bands are smeared by 0.1 eV, and their lifetimes, which would smooth peaks and dips, are left out.", "A reflectance is a flat surface's at normal incidence, and the colour is that of its mirror reflection in daylight. They and ε are means over polarisations. The film is free-standing and has that mean ε, and the sunlight is AM1.5G. The sphere is far smaller than the wavelength, and a value for a range is a mean over photon energy. The dip is the lowest clear local minimum from 390 to 750 nm, and its place is only rough.", "r²SCAN puts the filled d bands of Ag too high, so any transitions from them begin too low, in a true metal by some tenths of an eV.", "The lowest plasmon is taken as the first energy at which ε₁ rises through zero with an ε₂ under 2, or under 5 if that zero is sharp. The strongest peak of energy loss can lie far higher. Over 8 eV ε₁ often grazes zero, so the plasmon can be many eV wide, and another zero could have counted. Its energy hasn't been tested against measurement."], "values": {"unscreened_plasma_energy_of_free_electrons_eV": 3.8, "least_unscreened_plasma_energy_over_polarisations_eV": 2.95, "polarisation_of_plasmon_and_onset": "across c", "lowest_plasmon_eV": 12.69, "interband_onset_eV": null, "reflectance_percent": {"450 nm": 47, "550 nm": 53, "633 nm": 61, "650 nm": 60}, "permittivity_at_633_nm": {"ε1": -7.2, "ε2": 18}, "dip_in_reflectance": {"wavelength_nm": 400, "reflectance_percent": 46}, "interband_ε2": {"0.5 eV": 41, "0.75 eV": 31, "1 eV": 40, "1.25 eV": 37, "1.5 eV": 23, "2 eV": 16, "3 eV": 11, "5 eV": 5.1}, "plasmonic_quality_−ε1/ε2_at_633_nm": 0.4, "colour_CIELAB": {"L*": 79, "a*": 4, "b*": 7, "C*": 8}, "sunlight_absorbed_by_an_opaque_piece_percent": 40, "daylight_through_a_10_nm_film_percent": 33, "width_of_hyperbolic_range_eV": 0.0, "absorption_of_a_small_sphere_in_water_um2_per_um3": {"400 to 700 nm": 21, "700 to 1350 nm": 5.1}, "mean_interband_ε2_from_800_to_2500_nm": 34}, "structure": {"cell": {"a": 3.211, "c": 8.351}, "sites": [["Sc", "2g", 0, 0, 0.2658], ["Hf", "1c", 0.5, 0.5, 0], ["Ag", "1d", 0.5, 0.5, 0.5]], "relaxed_in": "r²SCAN", "starting_structure": "a calculated one from the Alexandria database"}, "ground_state": {"method": "r²SCAN", "program": "dft", "energy_above_hull_meV_per_atom": 46, "magnetic_order": "none"}, "notes_on_the_results": {"notes": ["The free electrons' plasma energy is 3.80 eV (4.2 across c and 3.0 along c). The plasmon is given for light polarised across c, where the crystal conducts best. That polarisation's ε₁ first rises through zero at 0.83 eV, but with an ε₂ of 30 that is too damped to count as a plasmon. The lowest zero that is sharp, or has little loss, is the plasmon at 12.69 eV. By axis, the lowest plasmons are: none under 8 eV (a zero at 0.83 eV is too damped) across c and 5.46 eV (a zero at 0.67 eV is too damped) along c.", "Up to 8 eV, the mean ε₂ of the transitions between bands has a local peak of 41 at 1.1 eV. For light polarised across c, the ε₂ of the transitions between bands is already over 1 at 0.3 eV, the lowest energy that is looked at, so no onset is given. A clear window, in which it stays under 1 just above the plasmon, is looked for only where the plasmon lies under 5 eV.", "At 633 nm, depending on the polarisation, it reflects 58% across c and 66% along c, a contrast of 8 points.", "Between 0.5 and 5 eV, a small sphere of it in water absorbs with its most prominent peak at 3.89 eV, where its cross-section for each volume is 67 μm² per μm³ and ε is −2.8 + 5.7i for the polarisation that absorbs most. The sphere's plasmon needs ε₁ near −3.5 and a small ε₂.", "From 5.46 eV to 6.10 eV, ε₁ is negative for one polarisation and positive for another, and that is the widest of several such stretches. But to count as hyperbolic it has to be larger in size than ε₂ in both, and no such range is 0.05 eV wide. Within that stretch it comes nearest at 5.92 eV, where ε is −1.2 + 4.8i across c and 2.1 + 6.6i along c."]}, "run_times": {"this_property": ["r²SCAN single point with independent-particle optics (4 atoms, 726 k-points, 363-point k-mesh for the optics, 76 bands, k·p interpolation between the k-points): 29 s on 4 vCPUs (AMD EPYC)."]}}